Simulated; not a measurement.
{"material": "amorphous C₃₈B₃₄Si₂₈ at 2.035 g/cm³", "family": "covalent amorphous films", "design": {"base": "Si", "second": "C", "second_percent": 38, "third": "B", "third_percent": 34, "fourth": null, "fourth_percent": 0, "packing": 78}, "nominal_atomic_percent": {"B": 34.0, "C": 38.0, "Si": 28.0}, "method": "One cell of this glass, which learned potentials quenched from the melt and DFT then relaxed. One cell's values scatter about the glass's. Springs hindered gas molecules from forming while it was hot, and where there is Si they also hinder any O from bonding to C or H. The density is an input. So fast a quench leaves far more dangling bonds than a real film has, and the composition may really crystallise or unmix. VASP then calculated the cells in r²SCAN+rVV10 at one k-point, without spin. A cell counts as relaxed if no force is over 0.15 eV/Å. A learned potential proposes how the ions follow a strain or a field, and directions in which it slides are pinned. That can leave one cell's modulus a fifth too high. The moduli are Voigt's averages, an upper bound. Neighbours are counted within 0.4 Å of the sum of their covalent radii but not across four-membered rings, and their means are over the atoms other than hydrogen. The mean bond length averages each kind of bond's median, and leaves out bonds to hydrogen. The formation energy is from the elements' crystals and molecules, whose runs had their own cutoff and k-meshes, with no correction. The electrons' responses are plain r²SCAN's. The spectrum is of independent electrons on a finer mesh, with the empty bands raised by HSE06's shift. The index is at 633 nm, from ε∞ in a finite field, with that spectrum's dispersion. A defect's absorption can pull a cell's index below √ε∞.", "check_against_measurements": {"summary": "Against measurements on deposited films, at their measured densities, this method's mean error, and its root-mean-square error in a change, were: Young's modulus 15% high and 31% (9 cases, and 4 with no value); index 31% high and 76% (10 cases, and 7 with no value); dielectric constant κ 4% low and 23% (13 cases, and 1 with no value). Over amorphous materials of all sorts, they were 1% high and 2% for 50 bond lengths, and 1% high and 13% for 53 coordination numbers. The index did no better than predicting no change. No formation energy or thermal conductivity was compared.", "properties": {"Young's modulus": {"bar": "missed, with an error in a change of 31%, against a bar of 22% and 143% for predicting no change", "least_change_taken_as_resolved": "37%"}, "dielectric constant κ": {"bar": "missed, with an error in a change of 23%, against a bar of 15% and 40% for predicting no change", "least_change_taken_as_resolved": "27%"}, "mean bond length": {"bar": "missed, with an error in a change of 2.7% among films, against a bar of 2% and 22% for predicting no change", "least_change_taken_as_resolved": "4%"}, "mean coordination number": {"bar": "missed, with an error in a change of 13% (15% among films), against a bar of 10% and 69% for predicting no change", "least_change_taken_as_resolved": "17%"}}, "failed": {"refractive index": "an error in a change of 76%, against a bar of 3.5% and 18% for predicting no change"}}, "atoms_in_the_cell": {"B": 34, "C": 38, "Si": 28}, "density_g_per_cm3": 2.035, "youngs_modulus_gpa": 147.173, "mean_coordination": 3.66, "mean_bond_length_angstrom": 1.822, "formation_energy_ev_per_atom": 0.389, "pressure_gpa": -3.599, "static_dielectric_constant": 14.539, "refractive_index": 3.209, "bulk_modulus_gpa": 86.304, "shear_modulus_gpa": 60.526, "electronic_dielectric_constant": 11.156, "hse06_gap_between_levels_at_gamma_ev": 0.709, "failures": [], "structure_from_the_learned_potential": {"cubic_cell_side_angstrom": 10.953, "positions_angstrom": {"B": [[7.482, 1.591, 6.215], [3.708, 5.174, 4.836], [5.149, 0.85, 10.703], [7.653, 3.522, 4.301], [5.112, 0.883, 4.881], [1.457, 8.357, 9.587], [0.812, 9.94, 1.434], [9.787, 7.848, 8.821], [10.038, 0.992, 6.829], [7.236, 2.837, 10.809], [5.613, 9.07, 10.927], [10.873, 6.45, 10.754], [9.506, 10.167, 10.936], [5.612, 3.025, 7.755], [4.183, 2.999, 6.099], [2.922, 9.649, 7.705], [9.113, 1.271, 4.068], [5.385, 6.223, 0.077], [0.342, 9.832, 7.686], [4.101, 8.174, 9.608], [4.752, 8.234, 7.111], [4.272, 10.461, 5.619], [10.175, 7.908, 6.857], [4.275, 9.027, 4.49], [4.012, 0.838, 6.728], [4.605, 3.815, 10.243], [5.638, 9.816, 8.583], [3.572, 2.805, 3.503], [3.899, 1.81, 1.043], [1.413, 4.59, 1.294], [9.69, 10.356, 2.438], [3.816, 2.7, 8.869], [7.227, 0.163, 10.091], [1.581, 0.29, 5.95]], "C": [[2.948, 10.724, 6.554], [4.161, 5.156, 0.12], [8.569, 10.349, 9.922], [7.314, 1.683, 9.92], [4.21, 10.549, 3.927], [5.032, 4.062, 8.79], [5.442, 6.823, 7.331], [4.17, 2.182, 10.421], [10.332, 10.025, 1.186], [6.901, 9.259, 7.796], [2.779, 7.95, 10.419], [4.424, 2.284, 4.72], [2.454, 5.694, 8.454], [0.125, 7.547, 9.693], [10.67, 6.577, 6.9], [6.993, 2.946, 7.046], [0.419, 0.355, 7.051], [2.139, 9.898, 1.879], [3.485, 6.98, 2.28], [4.973, 9.068, 5.831], [9.885, 9.068, 7.695], [8.494, 6.848, 8.98], [6.725, 0.913, 4.955], [2.902, 1.965, 2.289], [5.274, 1.01, 1.334], [3.682, 4.461, 6.249], [3.831, 4.372, 3.475], [1.031, 5.584, 0.329], [1.389, 0.683, 4.485], [4.402, 2.071, 7.455], [1.579, 8.996, 8.132], [5.771, 10.45, 10.068], [9.013, 10.789, 3.588], [5.519, 7.608, 10.174], [7.819, 1.965, 4.583], [8.596, 0.831, 7.181], [5.103, 9.059, 1.432], [4.223, 9.063, 8.332]], "Si": [[0.452, 2.47, 7.38], [1.146, 6.964, 7.998], [9.296, 5.536, 7.701], [3.342, 5.201, 1.873], [8.012, 4.038, 2.377], [8.152, 2.251, 8.369], [2.393, 3.881, 7.74], [3.72, 7.156, 4.102], [8.89, 3.928, 0.11], [10.01, 3.586, 8.959], [7.661, 4.465, 6.099], [2.596, 0.256, 3.143], [6.38, 6.435, 5.765], [7.026, 5.965, 1.312], [8.827, 6.24, 10.767], [5.388, 7.45, 2.334], [5.495, 10.495, 2.509], [6.724, 7.503, 8.656], [7.33, 10.325, 4.09], [5.588, 3.569, 3.725], [1.238, 2.812, 2.121], [0.117, 1.814, 3.933], [6.162, 2.639, 1.524], [8.469, 10.148, 8.097], [2.617, 6.024, 10.322], [4.296, 5.439, 7.764], [6.809, 8.812, 5.865], [3.186, 8.532, 1.253]]}}, "structure_relaxed_by_dft": {"cubic_cell_side_angstrom": 10.953, "positions_angstrom": {"B": [[7.652, 1.798, 6.313], [3.706, 5.134, 4.839], [5.067, 0.822, 10.683], [7.556, 3.437, 4.261], [5.132, 0.857, 4.736], [1.471, 8.371, 9.582], [0.849, 9.941, 1.397], [9.805, 7.858, 8.769], [10.029, 1.0, 6.852], [7.617, 2.767, 0.329], [5.595, 9.036, 10.896], [10.874, 6.521, 10.757], [9.52, 10.302, 10.888], [5.642, 3.041, 7.808], [4.182, 2.966, 6.079], [2.944, 9.653, 7.71], [9.101, 1.232, 4.14], [5.365, 6.162, 0.035], [0.347, 9.832, 7.66], [4.105, 8.173, 9.601], [4.754, 8.226, 7.119], [4.276, 10.424, 5.625], [10.145, 7.945, 6.833], [4.283, 8.98, 4.475], [3.891, 0.861, 6.956], [4.55, 3.8, 10.244], [5.622, 9.8, 8.567], [3.539, 2.778, 3.515], [3.819, 1.788, 1.027], [1.327, 4.574, 1.273], [9.749, 10.379, 2.366], [3.721, 2.793, 8.862], [7.151, 0.215, 10.186], [1.588, 0.267, 5.927]], "C": [[2.975, 10.739, 6.55], [4.095, 5.113, 0.121], [8.502, 10.421, 9.938], [7.466, 1.73, 10.209], [4.196, 10.518, 3.937], [5.028, 4.07, 8.816], [5.447, 6.811, 7.329], [4.143, 2.172, 10.436], [10.391, 10.108, 1.092], [6.896, 9.28, 7.776], [2.786, 7.95, 10.402], [4.403, 2.242, 4.715], [2.455, 5.732, 8.436], [0.148, 7.557, 9.645], [10.661, 6.618, 6.855], [7.036, 2.995, 7.13], [0.4, 0.336, 6.967], [2.166, 9.858, 1.879], [3.507, 6.944, 2.274], [4.973, 9.05, 5.828], [9.87, 9.112, 7.675], [8.5, 6.869, 8.955], [6.648, 0.813, 4.601], [2.861, 1.945, 2.288], [5.187, 0.936, 1.309], [3.683, 4.428, 6.248], [3.806, 4.343, 3.471], [1.007, 5.604, 0.321], [1.382, 0.625, 4.471], [4.413, 2.092, 7.503], [1.593, 9.019, 8.102], [5.731, 10.459, 10.031], [9.042, 10.803, 3.513], [5.505, 7.572, 10.156], [7.749, 1.846, 4.698], [8.573, 0.914, 7.276], [5.113, 8.994, 1.406], [4.216, 9.059, 8.324]], "Si": [[0.437, 2.562, 7.128], [1.157, 7.019, 7.976], [9.29, 5.566, 7.666], [3.302, 5.178, 1.863], [8.141, 3.997, 2.267], [8.187, 2.311, 8.557], [2.343, 3.911, 7.758], [3.716, 7.134, 4.089], [9.133, 4.066, 0.122], [10.07, 3.642, 8.91], [7.686, 4.497, 6.059], [2.591, 0.227, 3.132], [6.42, 6.473, 5.779], [7.0, 5.883, 1.219], [8.83, 6.346, 10.792], [5.431, 7.386, 2.33], [5.46, 10.43, 2.481], [6.729, 7.511, 8.648], [7.365, 10.185, 3.946], [5.56, 3.494, 3.728], [1.192, 2.827, 2.194], [0.108, 1.876, 4.186], [6.117, 2.462, 1.638], [8.447, 10.177, 8.116], [2.583, 6.033, 10.319], [4.293, 5.434, 7.771], [6.81, 8.848, 5.865], [3.211, 8.49, 1.237]]}}, "run_times": ["melt and quenches on learned NEPs in LAMMPS, and an anneal on PET-MAD-S 1.6, 6 runs (100 atoms): 2,612 to 4,372 s each on 4 vCPUs (AMD EPYC, Intel Xeon).", "r²SCAN+rVV10 relaxation in VASP, 6 runs (100 atoms): 511 to 1,125 s each on 16 vCPUs (AMD EPYC, Intel Xeon).", "r²SCAN response to a field in VASP, 4 runs (100 atoms): 898 to 2,786 s each on 16 vCPUs (AMD EPYC, Intel Xeon).", "a step, with no result: 5,563 s on 16 vCPUs (Intel Xeon).", "r²SCAN+rVV10 force constants in VASP, 4 runs (100 atoms): 370 to 1,082 s each on 16 vCPUs (AMD EPYC, Intel Xeon).", "r²SCAN+rVV10 elastic constants in VASP, 6 runs (100 atoms): 654 to 1,457 s each on 16 vCPUs (AMD EPYC, Intel Xeon).", "HSE06 levels in VASP, 4 runs (100 atoms): 70 to 105 s each on 16 vCPUs (AMD EPYC, Intel Xeon).", "r²SCAN optical spectrum in VASP, 4 runs (100 atoms): 336 to 419 s each on 16 vCPUs (AMD EPYC, Intel Xeon)."]}